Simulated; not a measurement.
{"formula": "KNaMg2Sb2", "space_group": "P4mm", "property": "effective masses", "method": {"name": "r²SCAN+rVV10 without spin–orbit coupling or phonons, as the bare bands' conductivity masses, averaged over each edge's carriers at 300 K", "program": "The DFT code and BoltzTraP2 26.3.1", "known_error": "In our tests against HSE06 with spin–orbit coupling, r²SCAN's mean masses were 8% off for the electrons of 12 semiconductors and 13% off for the holes of nine, which were mostly too light."}, "notes": ["A carrier's mass is the harmonic mean over directions.", "The distance to the next band is the least at one k-point, among the states within 0.1 eV of the edge.", "Spin–orbit coupling on its heavy atoms can change the masses markedly.", "Spin–orbit coupling splits a degenerate valence top, and can make the holes' density-of-states mass lighter.", "The remaining notes are on the crystal's structure and ground state.", "The gap in r²SCAN+rVV10 is typically 20 to 30% too narrow, by our tests.", "With spin–orbit coupling a gap in r²SCAN+rVV10 is usually too narrow, so it needn't be nearer the real one than the gap without."], "values": {"electron_mass_mₑ": 0.55, "electron_masses_by_direction_mₑ": {"in the ab plane": 0.68, "along c": 0.4}, "electron_density_of_states_mass_mₑ": 0.6, "effective_density_of_conduction_states_at_300_K_per_cm3": 1.2e+19, "conduction_bottom_at": "M", "distance_to_the_next_conduction_band_eV": 0.38, "hole_mass_mₑ": 0.58, "hole_masses_by_direction_mₑ": {"in the ab plane": 0.4, "along c": 11}, "hole_density_of_states_mass_mₑ": 3.2, "effective_density_of_valence_states_at_300_K_per_cm3": 1.4e+20, "valence_top_at": "Γ", "distance_to_the_next_valence_band_eV": 0.0}, "structure": {"cell": {"a": 4.72, "c": 7.927}, "sites": [["K", "1a", 0, 0, 0], ["Na", "1b", 0.5, 0.5, 0.2912], ["Mg", "2c", 0.5, 0, 0.6414], ["Sb", "1a", 0, 0, 0.4299], ["Sb", "1b", 0.5, 0.5, 0.8536]], "relaxed_in": "r²SCAN+rVV10", "starting_structure": "a calculated one from the Open Quantum Materials Database"}, "ground_state": {"method": "r²SCAN+rVV10", "program": "dft", "energy_above_hull_meV_per_atom": 14, "magnetic_order": "none"}, "notes_on_the_results": {"notes": ["Two bands meet at the valence top, to within 5 meV."]}, "run_times": {"this_property": ["r²SCAN+rVV10 single point with band energies, 2 runs (6 atoms, 75 k-points): 4 s (bands at 1 k-point) and 7 s (bands at 40 k-points) on 4 vCPUs (AMD EPYC).", "r²SCAN+rVV10 single point with band energies, 5 runs (6 atoms, 75 k-points): from 8 s (bands at 250 k-points) to 27 s (bands at 320 k-points) on 16 vCPUs (Intel Xeon), summing to 64 s.", "BoltzTraP2, band interpolation and Boltzmann transport (6 atoms, 5 bands, 676 irreducible k-points): 19 s on 4 vCPUs (AMD EPYC).", "Together these used 19 vCPU-minutes."]}}